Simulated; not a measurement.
{"formula": "Np2Tc3Ge4", "space_group": "P2_1/c", "property": "electric field gradients and quadrupole couplings", "method": {"name": "r²SCAN", "program": "dft", "known_error": "In our tests on 74 crystals, none a known magnet or with a U, 83 quadrupole couplings lay typically 10% from the measured ones, but small ones can be far off, and in four salts with nearly degenerate d orbitals Fe's Mössbauer splittings were mostly 1.6 to 3 times too large."}, "notes": ["The gradients are for atoms at rest. Vzz is the tensor's principal value of largest size. A coupling is the size of eQVzz/h, for the isotope's tabulated quadrupole moment Q (Stone, IAEA, INDC(NDS)-0833, 2021). A site's number counts its element's sites in the structure's order.", "Spin–orbit coupling is left out, which can move the gradients at and beside Np. In our tests it moved some heavy elements' by next to nothing, and Bi's in Bi₂Se₃ by over half.", "The gradients are those of the magnetic state, whose order, uneven filling of the orbitals or slight distortion can give a site a gradient or an asymmetry that the structure's symmetry forbids. Where it makes a site's atoms differ, the largest is given. An NQR line leaves out the hyperfine field of that order, which would split it.", "The remaining notes are on the crystal's structure and ground state.", "A partly filled 5f shell has several states in r²SCAN, and a calculation can end in one that is up to 0.1 eV per atom above the lowest, with another gap and another ranking of the magnetic orders. In our tests, r²SCAN's volumes for metals with moments on uranium, plutonium or americium ran from 6% too small to 15% too large.", "The ground state's moments on neptunium are the spins alone, without the orbital moments that spin–orbit coupling brings. The real moments on neptunium, and their order, may be quite different, and in many such metals they vanish.", "DFT can miss strong correlation in the 5f bands of neptunium, so the real states at the Fermi level may be quite different.", "r²SCAN can give a metal moments that are too large, or that the real one lacks, and can choose the wrong order."], "caution": "Some of these results are doubtful; see the notes after them.", "values": {"sites": {"Np": {"Vzz_1e21_V_per_m2": null}, "Tc1": {"Vzz_1e21_V_per_m2": -2.93, "asymmetry": 0.45, "isotope": "99Tc", "quadrupole_coupling_size_MHz": 9.15, "highest_NQR_line_MHz": 1.5}, "Tc2": {"Vzz_1e21_V_per_m2": 3.33, "asymmetry": 0.41, "isotope": "99Tc", "quadrupole_coupling_size_MHz": 10.4, "highest_NQR_line_MHz": 1.71}, "Ge1": {"Vzz_1e21_V_per_m2": 11.3, "asymmetry": 0.26, "Vzz_axis": "at 61° to its shortest bond (to Tc)", "isotope": "73Ge", "quadrupole_coupling_size_MHz": 53.5, "highest_NQR_line_MHz": 8.87}, "Ge2": {"Vzz_1e21_V_per_m2": -7.79, "asymmetry": 0.89, "Vzz_axis": "at 41° to its shortest bond (to Tc)", "isotope": "73Ge", "quadrupole_coupling_size_MHz": 36.9, "highest_NQR_line_MHz": 5.74}}}, "structure": {"cell": {"a": 6.957, "b": 8.268, "c": 5.771, "beta": 103.91}, "sites": [["Np", "4e", 0.2531, 0.0579, 0.5783], ["Tc", "2a", 0, 0, 0], ["Tc", "4e", 0.3879, 0.7079, 0.6147], ["Ge", "4e", 0.0809, 0.7504, 0.2742], ["Ge", "4e", 0.3724, 0.0966, 0.1199]], "relaxed_in": "r²SCAN", "starting_structure": "a calculated one from the Materials Project"}, "ground_state": {"method": "r²SCAN", "program": "dft", "energy_above_hull_meV_per_atom": 0, "magnetic_order": "ferromagnetic", "kind_of_order_is_decided_in_this_method": false}, "notes_on_the_results": {"notes": ["In 10²¹ V/m², Vzz comes out as +14.7 (asymmetry 0.66) at Np. That isn't given as a value, since the f shell may be partly filled, and this calculation can't be relied on for which of its orbitals are filled.", "By Löwdin's projections, Ge1's p orbital along the axis of Vzz holds 0.81 electrons, and the two across it 0.99 each on average; Ge2's p orbital along the axis of Vzz holds 1.01 electrons, and the two across it 0.90 each on average. These counts move charge from anions to cations, so they compare only between sites with like neighbours, and to about 0.03 electron. In our tests an imbalance of under 0.2 electron followed the gradient poorly.", "At Tc1 and Tc2, a coarser mesh of k-points may change the gradient by up to a quarter, or by 0.04 × 10²¹ V/m² where it is small.", "Where the asymmetry is near 1, Vzz's sign and axis say little.", "The remaining notes are on the crystal's structure and ground state.", "The magnetic order is undecided, since the lowest states are too close to rank with confidence."]}, "run_times": {"this_property": ["r²SCAN single point with electric field gradients, 2 runs (18 atoms, spin-polarised): 4.9 min (280 k-points) and 7.7 min (616 k-points) on 16 vCPUs (AMD EPYC).", "r²SCAN single point (18 atoms, 384 k-points, spin-polarised): 7.5 min on 16 vCPUs (AMD EPYC).", "Together these used 5.4 vCPU-hours."]}}